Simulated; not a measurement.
{"formula": "Cs2TlGaCl6", "space_group": "Fm-3m", "property": "spin–orbit splittings at the band edges", "method": {"name": "r²SCAN with spin–orbit coupling", "program": "dft", "known_error": "In our tests on 11 semiconductors with no atom heavier than tellurium, r²SCAN's split-off energies were typically 5% under the measured ones (in Carrier and Wei, arXiv:cond-mat/0403409), while its gaps are usually too narrow, and its spin splittings have had only one test against measurement (Sakano et al., arXiv:1205.3005)."}, "notes": ["The bands, and so the gap, were made self-consistent with spin–orbit coupling, with no atom moved.", "The crystal has an inversion, which with time reversal keeps every level twofold, so no band's spins are split.", "The remaining notes are on the crystal's structure and ground state.", "Without spin–orbit coupling, the gap in r²SCAN+rVV10 of a halide of Tl or Pb is typically about 10% too narrow."], "values": {"r²SCAN_gap_without_the_coupling_eV": 2.74, "r²SCAN_gap_with_the_coupling_eV": 2.65, "valence_top_at": "X", "conduction_bottom_at": "L", "valence_spin_splitting_meV": 0, "valence_spin_splitting_coefficient_α_eV_Å": 0, "conduction_spin_splitting_meV": 0, "conduction_spin_splitting_coefficient_α_eV_Å": 0}, "structure": {"cell": {"a": 10.703}, "sites": [["Cs", "8c", 0.25, 0.25, 0.25], ["Tl", "4a", 0, 0, 0], ["Ga", "4b", 0.5, 0.5, 0.5], ["Cl", "24e", 0.2785, 0, 0]], "relaxed_in": "r²SCAN+rVV10", "starting_structure": "a calculated one from the Open Quantum Materials Database"}, "ground_state": {"method": "r²SCAN+rVV10", "program": "dft", "energy_above_hull_meV_per_atom": 31, "magnetic_order": "none"}, "notes_on_the_results": {"notes": ["Without the coupling, neither edge is a threefold level that lies clear of the other bands, so no split-off energy is given."]}, "run_times": {"this_property": ["r²SCAN single point, 2 runs (10 atoms): 4 s (3×3×3 k-mesh) and 6 s (5×5×5 k-mesh) on 4 vCPUs (Intel Xeon).", "r²SCAN single point with band energies, 3 runs (10 atoms, 3×3×3 k-mesh): from 7 s (bands at 15 k-points) to 10 s (bands at 30 k-points) on 4 vCPUs (Intel Xeon), summing to 26 s.", "r²SCAN+SOC single point with band energies (10 atoms, 3×3×3 k-mesh, with a search for the band edges over many further k-points): 3 s on 16 vCPUs (AMD EPYC).", "Together these used 3.2 vCPU-minutes."]}}